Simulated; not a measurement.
{"formula": "MgPdPt2O6", "space_group": "Cmmm", "property": "self-trapping of a carrier as a small polaron", "of": {"carrier": "hole"}, "method": {"name": "r²SCAN supercell at one k-point, searched from several distortions in PBEsol, with the carrier's self-interaction avoided by taking its energy from an orbital of the distorted, neutral cell and its forces from a run with a twentieth of it", "program": "VASP 6.6.1, with our DFT code for the permittivities", "known_error": "In 34 cases in oxides and halides, of which only three were free holes, it agreed with measurement on whether a carrier traps itself."}, "notes": ["A starting distortion around a single atom was calculated for Pd and O, and for no other element. Much of the valence-band top lies on Pd.", "Only a few of the crystal's bonds and sites were distorted, so a trap elsewhere isn't ruled out.", "The values leave out spin–orbit coupling."], "caution": "The crystal's structure or ground state is in some doubt; see the notes after the results.", "values": {"trapping_energy_eV": 0.0}, "structure": {"cell": {"a": 7.079, "b": 9.92, "c": 3.17}, "sites": [["Mg", "2a", 0, 0, 0], ["Pd", "2b", 0.5, 0, 0], ["Pt", "4f", 0.25, 0.25, 0.5], ["O", "4j", 0, 0.1482, 0.5], ["O", "8p", 0.2125, 0.3723, 0]], "relaxed_in": "r²SCAN", "starting_structure": "a calculated one from the Open Quantum Materials Database"}, "ground_state": {"method": "r²SCAN", "program": "our DFT code", "energy_above_hull_meV_per_atom": 0, "magnetic_order": "none"}, "notes_on_the_results": {"notes": ["The supercell has 80 atoms, and its images lie 9.5 Å apart. In that cell, at one mean-value k-point, away from Γ, VASP relaxed six starting distortions with PBEsol, in which none bound the hole, and then the likeliest of them with r²SCAN. In r²SCAN, at that k-point, the undistorted cell's highest filled orbital is 79% on Pd, 13% on O and 8% on Pt, counting only what lies within spheres about the atoms.", "No self-trapped hole was found. From the likeliest starting structure it spread too far to count as localised in both functionals, even when the forces that it exerts on the atoms were artificially increased. So the trapping energy is given as 0. A large polaron, wider than the cell, isn't ruled out.", "The remaining notes are on the crystal's structure and ground state.", "In our tests on compounds of Rh, Ir, Pd, Pt or Au with oxygen or a halogen, so narrow a gap in r²SCAN was typically 45 to 65% narrower than HSE06's, which may itself be too wide."]}, "run_times": {"this_property": ["Our DFT code, r²SCAN single point (10 atoms, 105 k-points): 7 s on 4 vCPUs (AMD EPYC).", "Our DFT code, r²SCAN DFPT Γ-point phonons, permittivity and Born charges with their ground state (10 atoms, 240 k-points, further k-points of its own for the field's response): 43 s on 16 vCPUs (AMD EPYC)."]}}